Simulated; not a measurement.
{"material": "amorphous SiO₂/largely crystalline HfO₂ with an oxide layer of 75% Na and 25% Li", "family": "dipole layers between amorphous silica and largely crystalline hafnia", "design": {"dopant": "Li", "codopant": "Na", "share": 75}, "added_cations_1e14_per_cm2": {"Li": 1.81, "Na": 5.44}, "method": "Learned potentials made this structure. NEP89 quenched the two films, and PET-MAD relaxed them, and then, with every mass set to 25 u, melted the middle of the stack at 5000 K, held it at 3200 K for 4.5 ps, cooled it to 1400 K in 9 ps and then to 100 K, and relaxed it. r²SCAN at 500 eV (PAW, Γ point, dipole correction) then relaxed it for up to 12 steps, towards 0.12 eV/Å. Atoms tagged 0 stayed where the potentials put them, and those tagged 2 moved as one body. The undoped stacks' and crystalline oxides' values were calculated beforehand in the DFT code, with the same PAW files. A threshold shift is the vacuum step of a blank, which is the same stack with a layer of HfO₂, less this stack's.", "check_against_measurements": "This method missed its check: for six elements, differences between mean shifts were 0.32 V off, where 0.25 was allowed and predicting no change gives 0.44. That supports a large change's direction, and not its size. The other quantities are unchecked. No measured shift was compared for Li. No measured shift was compared for Na.", "limits": "There is no silicon channel, gate metal or fixed charge, and the layer was put at the interface by hand. The potentials have no explicit long-range electrostatics. PET-MAD's energies favour large dipoles more than r²SCAN's do, so it probably exaggerates differences between layers. The slab's free faces can set its gap. The melt's height is fixed by an assumed volume for each oxide, which the added thickness mostly repeats.", "note": "This is one small glass. Its step scatters from glass to glass by 0.6 to 1.2 V, depending on the layer, so only the mean of many is a prediction. A state's shares are as the DFT code divides it among the atoms, and another division would give other shares.", "zero_of_the_shifts": "The blank only adds HfO₂ to HfO₂, which should shift nothing, yet its vacuum step lies 0.26 ± 0.05 V from that of the stack with no layer, for an unknown cause. So the zero of these shifts is unsure by about that much, and those from the blank were mostly more negative than the measured ones.", "threshold_shift_of_all_cells_V": {"mean": -1.454, "standard_error": 0.088, "cells": 125, "mean_from_the_stack_with_no_layer": -1.189}, "r2SCAN": {"vacuum_step_hafnia_less_silica_eV": -0.984, "slab_gap_eV": 3.912, "highest_filled_state_shares": {"Si": 0.0, "O": 0.92, "Hf": 0.06, "Na": 0.02, "Li": 0.0}, "lowest_empty_state_shares": {"Si": 0.0, "O": 0.39, "Hf": 0.61, "Na": 0.0, "Li": 0.0}, "threshold_shift_V": -0.795, "largest_force_left_eV_per_angstrom": 0.148, "dopants": {"Li": {"effective_coordination_number": 2.57, "oxygen_bond_angstrom": 1.935, "share_of_its_oxygens_on_Si": 0.67, "share_of_its_oxygens_on_Hf": 0.5}, "Na": {"effective_coordination_number": 3.56, "oxygen_bond_angstrom": 2.322, "share_of_its_oxygens_on_Si": 0.82, "share_of_its_oxygens_on_Hf": 0.53}}, "Si_O_Si_bridges": 39, "oxygens_on_one_Si": 18, "O_O_bonds": 0}, "structure_from_the_learned_potentials": {"cell_angstrom": [10.5, 10.5, 28.0], "elements": "Si O O Si O O O O O O O O O O Si O O O O Si O Si O Si O O O Si O O Si O Si Si O O O O O Si O O Si Si Si Si Si O O O O O O Si Si O O O Si Si Si Si O O O O O O Si Si O O O O O Hf O O Hf Hf O O O Hf Hf O Hf O Hf O O Hf O O O O O O O O O O Hf Hf O Hf O Hf Hf Hf O O Hf O O O O O O O O Hf O O O O O O Hf O O Hf O Hf Hf O Hf O Hf Hf Hf O O O O O Na Li Li Na Na O Na O Na Na", "tags": "011000001100101101111111010100100110011011101011111001101100001100000110122221121212221222111222221221211121111121112211121121211222111122212122111111111111", "positions_angstrom": [[5.218, 5.362, 8.068], [2.86, 6.997, 11.119], [7.884, 3.871, 9.003], [4.324, 3.213, 6.18], [1.137, 1.319, 5.995], [6.629, 0.207, 6.198], [0.399, 10.289, 8.15], [4.559, 6.758, 7.509], [2.17, 4.724, 9.89], [9.716, 10.046, 12.978], [2.836, 3.386, 5.538], [2.194, 7.564, 6.725], [1.064, 8.754, 10.073], [7.838, 1.337, 8.315], [1.435, 3.322, 9.445], [9.124, 5.873, 10.282], [4.456, 1.588, 6.308], [8.905, 9.14, 9.645], [5.826, 7.571, 15.459], [8.849, 4.296, 14.63], [5.51, 5.314, 9.665], [4.678, 9.52, 9.507], [3.69, 9.596, 10.867], [7.793, 2.907, 12.304], [0.028, 6.51, 5.577], [7.204, 0.071, 11.151], [10.154, 7.907, 7.73], [2.357, 8.56, 11.125], [5.563, 3.87, 5.303], [4.366, 4.037, 7.602], [0.614, 9.585, 13.668], [4.326, 9.26, 6.357], [7.028, 4.199, 6.005], [9.236, 4.778, 9.16], [1.694, 9.019, 12.549], [3.38, 8.829, 8.721], [7.637, 2.713, 6.214], [6.076, 8.698, 9.752], [1.216, 0.523, 14.309], [1.472, 2.885, 6.274], [4.105, 4.415, 11.523], [7.653, 8.316, 11.933], [6.073, 9.19, 15.438], [0.607, 7.782, 6.407], [2.704, 5.317, 11.329], [0.201, 0.11, 6.528], [7.5, 9.121, 10.531], [6.6, 4.009, 11.909], [0.498, 8.582, 14.926], [10.346, 3.974, 15.185], [8.872, 4.935, 17.056], [1.792, 2.91, 7.866], [9.182, 0.542, 6.217], [5.452, 4.036, 10.718], [7.453, 2.421, 9.495], [9.522, 5.233, 7.626], [5.842, 2.645, 9.907], [1.734, 2.0, 10.279], [10.381, 8.952, 8.962], [7.81, 1.194, 6.713], [5.103, 0.162, 6.75], [3.623, 8.076, 7.296], [10.356, 3.632, 9.502], [8.336, 2.291, 10.882], [5.194, 0.178, 8.357], [0.514, 9.245, 5.693], [6.644, 5.122, 7.3], [0.252, 3.848, 5.801], [9.777, 5.136, 6.039], [1.025, 0.722, 15.917], [1.823, 5.069, 12.62], [8.309, 4.967, 5.318], [0.441, 2.018, 18.78], [5.571, 8.552, 20.872], [5.572, 5.833, 20.688], [2.074, 7.088, 22.269], [2.073, 5.834, 20.688], [7.276, 1.932, 18.808], [8.863, 6.077, 18.621], [5.569, 1.832, 22.261], [9.328, 7.549, 17.229], [3.819, 0.539, 22.626], [3.662, 1.927, 18.334], [7.32, 9.67, 21.158], [0.321, 4.425, 21.175], [2.068, 3.308, 20.879], [5.663, 0.615, 18.431], [7.318, 2.98, 22.695], [9.068, 1.832, 22.263], [9.071, 3.311, 20.882], [7.554, 3.563, 15.25], [0.195, 3.609, 17.225], [7.78, 9.044, 15.227], [7.32, 8.234, 22.691], [2.064, 0.584, 20.674], [9.075, 5.839, 20.694], [9.068, 0.586, 20.674], [2.073, 8.554, 20.871], [10.081, 0.206, 16.513], [0.318, 2.979, 22.697], [5.569, 0.582, 20.673], [5.69, 2.091, 16.882], [3.821, 4.422, 21.168], [2.116, 0.793, 18.623], [0.258, 5.001, 18.919], [5.498, 5.946, 18.603], [3.822, 8.236, 22.69], [2.289, 5.932, 18.576], [3.953, 3.409, 16.932], [7.252, 3.363, 17.298], [7.091, 6.952, 17.88], [3.867, 4.61, 19.07], [5.572, 7.086, 22.27], [3.733, 3.345, 15.062], [5.816, 10.039, 14.088], [1.485, 2.173, 16.39], [7.318, 0.538, 22.63], [3.824, 5.791, 22.642], [3.974, 7.113, 18.402], [5.559, 4.704, 17.035], [3.816, 10.0, 19.066], [3.822, 9.671, 21.154], [7.337, 4.689, 19.088], [7.406, 1.654, 13.224], [7.322, 5.791, 22.648], [2.028, 10.216, 16.798], [9.072, 8.557, 20.88], [0.232, 9.814, 18.934], [9.098, 0.861, 18.552], [5.571, 3.307, 20.876], [0.329, 5.792, 22.651], [2.068, 1.832, 22.262], [8.528, 5.919, 14.474], [7.639, 10.113, 13.106], [7.762, 7.099, 15.892], [2.144, 4.609, 17.067], [0.323, 9.673, 21.156], [0.316, 0.538, 22.631], [9.074, 7.089, 22.276], [0.349, 8.766, 16.992], [7.32, 4.425, 21.173], [7.409, 9.992, 18.969], [3.819, 2.98, 22.691], [0.326, 8.235, 22.69], [9.058, 2.402, 17.197], [5.49, 9.829, 16.799], [10.322, 1.158, 11.19], [3.793, 8.783, 17.606], [2.031, 0.792, 8.969], [1.784, 2.977, 13.908], [7.358, 6.183, 11.621], [8.944, 3.809, 13.008], [5.564, 2.043, 14.551], [1.613, 7.442, 17.546], [10.212, 5.714, 12.245], [2.649, 5.472, 14.749]]}, "structure_after_r2SCAN": {"cell_angstrom": [10.5, 10.5, 28.0], "elements": "Si O O Si O O O O O O O O O O Si O O O O Si O Si O Si O O O Si O O Si O Si Si O O O O O Si O O Si Si Si Si Si O O O O O O Si Si O O O Si Si Si Si O O O O O O Si Si O O O O O Hf O O Hf Hf O O O Hf Hf O Hf O Hf O O Hf O O O O O O O O O O Hf Hf O Hf O Hf Hf Hf O O Hf O O O O O O O O Hf O O O O O O Hf O O Hf O Hf Hf O Hf O Hf Hf Hf O O O O O Na Li Li Na Na O Na O Na Na", "tags": "011000001100101101111111010100100110011011101011111001101100001100000110122221121212221222111222221221211121111121112211121121211222111122212122111111111111", "positions_angstrom": [[5.218, 5.362, 8.068], [3.048, 7.079, 11.003], [7.945, 3.822, 8.955], [4.324, 3.213, 6.18], [1.137, 1.319, 5.995], [6.629, 0.207, 6.198], [0.399, 10.289, 8.15], [4.559, 6.758, 7.509], [2.37, 4.885, 9.657], [9.837, 10.188, 12.714], [2.836, 3.386, 5.538], [2.194, 7.564, 6.725], [1.088, 8.681, 10.02], [7.838, 1.337, 8.315], [1.521, 3.501, 9.411], [8.95, 5.982, 10.2], [4.456, 1.588, 6.308], [8.896, 9.154, 9.568], [6.06, 7.822, 15.324], [9.037, 4.693, 14.332], [5.544, 5.338, 9.65], [4.699, 9.538, 9.472], [3.734, 9.7, 10.812], [7.94, 3.068, 12.246], [0.028, 6.51, 5.577], [7.184, 0.192, 10.939], [10.154, 7.907, 7.73], [2.447, 8.607, 11.0], [5.563, 3.87, 5.303], [4.366, 4.037, 7.602], [0.726, 9.765, 13.429], [4.326, 9.26, 6.357], [7.028, 4.199, 6.005], [9.199, 4.837, 9.158], [1.799, 9.06, 12.414], [3.38, 8.829, 8.721], [7.637, 2.713, 6.214], [6.075, 8.683, 9.684], [1.336, 0.748, 13.92], [1.472, 2.885, 6.274], [4.144, 4.413, 11.466], [7.674, 8.473, 11.851], [6.294, 9.43, 15.211], [0.607, 7.782, 6.407], [2.831, 5.422, 11.142], [0.201, 0.11, 6.528], [7.486, 9.196, 10.416], [6.688, 4.102, 11.884], [0.629, 8.833, 14.727], [10.548, 4.634, 14.914], [8.915, 5.529, 16.634], [1.792, 2.91, 7.866], [9.182, 0.542, 6.217], [5.539, 4.075, 10.705], [7.504, 2.392, 9.518], [9.522, 5.233, 7.626], [5.903, 2.664, 9.94], [1.868, 2.254, 10.348], [10.381, 8.952, 8.962], [7.81, 1.194, 6.713], [5.103, 0.162, 6.75], [3.623, 8.076, 7.296], [10.469, 3.879, 9.598], [8.459, 2.37, 10.856], [5.194, 0.178, 8.357], [0.514, 9.245, 5.693], [6.644, 5.122, 7.3], [0.252, 3.848, 5.801], [9.777, 5.136, 6.039], [1.185, 1.139, 15.512], [1.833, 5.138, 12.326], [8.309, 4.967, 5.318], [0.821, 2.418, 18.339], [5.897, 8.981, 20.544], [5.898, 6.262, 20.36], [2.4, 7.517, 21.942], [2.399, 6.263, 20.36], [7.621, 2.349, 18.51], [9.146, 6.511, 18.314], [5.895, 2.261, 21.933], [9.573, 7.987, 16.957], [4.145, 0.968, 22.298], [3.818, 2.394, 17.893], [7.646, 10.099, 20.83], [0.647, 4.854, 20.848], [2.394, 3.736, 20.551], [6.031, 0.993, 18.134], [7.643, 3.408, 22.368], [9.394, 2.261, 21.936], [9.396, 3.74, 20.555], [7.819, 3.869, 14.968], [0.54, 4.011, 16.827], [7.978, 9.319, 14.953], [7.646, 8.663, 22.364], [2.39, 1.013, 20.347], [9.4, 6.268, 20.366], [9.393, 1.014, 20.347], [2.398, 8.983, 20.544], [10.268, 0.623, 16.197], [0.644, 3.408, 22.369], [5.895, 1.01, 20.346], [5.994, 2.478, 16.646], [4.146, 4.851, 20.84], [2.437, 1.14, 18.29], [0.534, 5.4, 18.527], [5.789, 6.368, 18.281], [4.148, 8.665, 22.363], [2.592, 6.313, 18.241], [4.284, 3.822, 16.535], [7.53, 3.793, 17.008], [7.367, 7.443, 17.715], [4.178, 5.023, 18.75], [5.897, 7.515, 21.943], [4.105, 3.5, 14.707], [5.931, 10.218, 13.856], [1.577, 2.654, 15.725], [7.643, 0.967, 22.303], [4.15, 6.22, 22.315], [4.249, 7.514, 18.084], [5.884, 5.14, 16.691], [4.154, 10.435, 18.729], [4.147, 10.1, 20.826], [7.648, 5.097, 18.774], [7.63, 1.796, 13.164], [7.648, 6.22, 22.32], [2.224, 10.693, 16.413], [9.398, 8.986, 20.552], [0.551, 10.247, 18.628], [9.423, 1.318, 18.217], [5.897, 3.735, 20.549], [0.655, 6.221, 22.323], [2.393, 2.261, 21.935], [8.596, 6.264, 14.047], [7.771, 10.272, 12.912], [8.009, 7.35, 15.671], [2.478, 5.01, 16.693], [0.648, 10.102, 20.828], [0.642, 0.966, 22.304], [9.4, 7.518, 21.948], [0.604, 9.176, 16.743], [7.646, 4.854, 20.845], [7.742, 10.413, 18.624], [4.144, 3.409, 22.364], [0.651, 8.664, 22.362], [9.373, 2.926, 16.925], [5.769, 10.186, 16.533], [10.558, 1.764, 11.61], [4.193, 9.175, 17.31], [1.925, 0.999, 8.997], [2.751, 2.993, 13.027], [7.431, 6.316, 11.862], [9.151, 4.009, 12.787], [5.774, 2.043, 14.423], [1.862, 7.852, 17.29], [10.312, 5.933, 11.916], [2.082, 5.638, 14.471]]}, "run_times": ["melt and quench of 2 cells with the learned potential PET-MAD, 64 runs (156 atoms): 2,071 to 7,393 s each on 4 vCPUs (AMD EPYC, Intel Xeon).", "r²SCAN relaxation, 126 runs (156 atoms): 105 to 1,042 s each on 16 vCPUs (AMD EPYC, Intel Xeon).", "HSE06 single point, 4 runs (156 atoms): 309 to 415 s each on 16 vCPUs (AMD EPYC)."]}